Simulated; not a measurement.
{"formula": "BiVO4", "space_group": "I4_1/amd", "property": "a calculation that gave no result", "of": {"calculation": "a search for hops in a learned potential", "settings": {"ion": "O", "by": "vacancy"}}, "method": {"name": "a search for hops in a learned potential, for the crystal as relaxed in r²SCAN", "program": "UPET 0.3.1, and the DFT code"}, "notes": ["The remaining notes are on the crystal's structure and ground state.", "With spin–orbit coupling a gap in r²SCAN is usually too narrow, so it needn't be nearer the real one than the gap without."], "structure": {"origin_choice": 2, "cell": {"a": 7.303, "c": 6.441}, "sites": [["Bi", "4a", 0, 0.75, 0.125], ["V", "4b", 0, 0.25, 0.375], ["O", "16h", 0, 0.0689, 0.2059]], "relaxed_in": "r²SCAN", "starting_structure": "a measured one from the Crystallography Open Database"}, "ground_state": {"method": "r²SCAN", "program": "dft", "energy_above_hull_meV_per_atom": 0, "magnetic_order": "none"}, "notes_on_the_results": {"notes": ["No barrier is given for O by vacancies, since the search in the learned potential failed to reach the saddle of a hop that may decide the barrier, and a second search, in PET-OMat, gave no sound path either. So DFT had no sound path to calculate. The search ran in the learned potential PET-MAD, in a supercell of 48 atoms that repeats every 9.7 Å, with the crystal's lattice held. The vacancy and its saddles were then relaxed again in a cell of 288 atoms (16.5 Å), whose energies are given. The potential has no notion of charge. The vacancy is split, with one O between two empty sites that lie 4.51 Å apart (that O has 2 V at 1.78 to 1.86 Å, and 1 atom of V has moved 1.1 Å). It is 0.28 eV higher when split, with one O between two empty sites that lie 5.39 Å apart (that O has 2 V at 1.80 to 1.86 Å and 8 O at 2.70 to 3.16 Å, and 1 atom of V has moved 1.2 Å); and 1.74 eV higher on a single site. Energies are counted from the vacancy's lowest form. The vacancy's lowest hops are one from the split vacancy of 4.51 Å to the split vacancy of 4.51 Å, in which 3 atoms move together, by 3.13, 0.81 and 0.81 Å, with its saddle at 0.87 eV in the smaller cell; one from the plain vacancy to the plain vacancy, of 3.13 Å, at 1.74 eV in the smaller cell; one from the split vacancy of 4.51 Å to the plain vacancy, in which 2 atoms move together, by 3.13 and 0.81 Å, at 1.74 eV in the smaller cell; one from the split vacancy of 4.51 Å to the plain vacancy, in which 2 atoms move, but not in step, by 3.13 and 0.81 Å, at 1.74 eV in the smaller cell. A saddle that is given only for the smaller cell couldn't be followed into the larger. Of 40 candidate hops, 4 were followed to a saddle. The search dropped 2 of the 40 beforehand, for lying over about 8 eV halfway or for sliding to another resting place. As the potential relaxes them, without DFT, the hops that it followed to a saddle cross the crystal in all three directions at 0.87 eV, which is at best an upper limit. That figure doesn't count as a value. Halfway along, and roughly relaxed by the potential in the smaller cell, 2 hops whose saddles weren't reached lie at 0.27 eV and 0.28 eV. The search broke down there, so that is no result. The search was then repeated with PET-OMat as the potential. As the potential relaxes them, without DFT, the hops that it followed to a saddle cross the crystal in all three directions at 0.75 eV, which is at best an upper limit. That figure doesn't count as a value. Halfway along, and roughly relaxed by the potential in the smaller cell, one hop whose saddle wasn't reached lies at 0.57 eV. The search broke down there, so that is no result. Every barrier, place, length and energy here, but the perfect crystal's, comes from structures that the learned potential relaxed and DFT didn't. Fixed settings of the search for hops, unless a run says otherwise: BFGS relaxes the defect's forms to 0.015 eV/Å or for 150 steps, whichever comes first. Each hop is first relaxed halfway along, in up to 5 of the roomiest ways past the atoms in between. Only hops that may bear on a barrier, and a few more, get a band, by one of those ways. Another way gets one only if its middle lies below that band's top, so a lower way can be missed. A band starts with 5 to 9 images between its ends, and has springs of 1 eV/Å² and the improved tangent. FIRE moves it to 0.3 eV/Å or for 25 steps, and then, with its top image climbing and looser limits for the others, to 0.04 eV/Å or for 80 steps. A band that passes a resting place is split there. A top image that hasn't settled is then moved on its own, by BFGS. A hop is given up if its ends relax to other places, if over 0.12 eV/Å is left on its top image, or if an atom jumps over 2.2 Å between images. In a larger cell BFGS relaxes each form and saddle to 0.01 eV/Å or for 110 steps, with a saddle kept from moving along its unstable mode, or along its band if none is found. It counts as lost there if its fastest atom's distance to one of its 4 nearest neighbours changes by over 0.3 Å. Any band still running 120 minutes into the search is stopped, and so is any relaxation at 180 minutes. Fixed settings of the denser bands in PET-MAD: up to 12 hops that still have no saddle, and may decide the easiest path or the barrier that was asked for, get such bands from two starts, and keep the lower. Those have 7 to 35 images between their ends, whatever number the run has set, and springs of 5 eV/Å². FIRE moves them whole for up to 250 steps, and only then do their top images climb, by BFGS. They are given up 220 minutes into the search, and in this potential the search's other two limits on time are 180 minutes longer than usual. Within one search, any second potential only recalculates the energies, with no atom moved, and its figures aren't given here.", "The remaining notes are on the crystal's structure and ground state.", "Without spin–orbit coupling, a wide gap in r²SCAN of an oxide of Bi is typically within about 10% of the measured edge of absorption."]}, "run_times": {"this_calculation": ["The learned potential PET-MAD, relaxations and nudged elastic bands for a vacancy's hops, then single points of the smaller cell in PET-OMat (47 atoms, at least 4 paths, minima and saddles relaxed again with 287 atoms): 43 min on 16 vCPUs (AMD EPYC).", "The learned potential PET-OMat, relaxations and nudged elastic bands for a vacancy's hops, then single points of the smaller cell in PET-MAD (47 atoms, at least 8 paths, minima and saddles relaxed again with 287 atoms): 26 min on 16 vCPUs (AMD EPYC).", "Together these used 18 vCPU-hours."]}}